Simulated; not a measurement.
{"formula": "PrSiP3", "space_group": "Pna2_1", "property": "relaxed structure and formation energy", "method": {"name": "r²SCAN", "program": "our DFT code", "known_error": "On compounds of trivalent lanthanides with 4f in the core in our tests, it missed measured volumes by 1.5% and five formation enthalpies by 0.1 eV per atom on average. Its competing phases and elements may have used any of our builds. Put on one zero, their energies agreed within 0.13 meV per atom in nine of ten, but about one magnetic run in fifty ended in another state."}, "notes": ["A learned potential took the relaxation's first steps, and DFT finished it. No distortion of lower symmetry was looked for, except any that an order of spins or orbitals brings, so the crystal may be unstable against one.", "The hull is built from a list of measured and predicted phases of these elements, in the same method. Most of those were relaxed by a learned potential and then loosely by DFT, which in a few left the potential's cell as it was.", "A label such as Pr1 counts that element's sites, in the structure's order.", "The formation energy is relative to double hcp Pr, diamond Si and black P (measured enthalpies usually start from red P or else from white P, which lies higher).", "Pr is calculated as trivalent, with its 4f electrons held in the core, so their moment and levels are left out. Its PAW file is pslibrary's, regenerated with an added f projector that was set by agreement with VASP.", "Holding 4f in the core leaves false steps in formation energy from one lanthanide to the next. The energy above the hull mostly cancels these steps. A frozen 4f shell overstates the lanthanides' contraction. In our r²SCAN tests against measured cells, insulators' volumes were typically 2% too large with Pr or Nd and 1 to 2% too small with Dy to Tm, against 0.5% too large with Y, La or Lu."], "caution": "Some of these results are doubtful; see the notes after them.", "structure": {"cell": {"a": 5.904, "b": 25.523, "c": 5.738}, "sites": [["Pr", "4a", 0.025, 0.0984, 0], ["Pr", "4a", 0.026, 0.4098, 0.4993], ["Si", "4a", 0.055, 0.7062, 0.4213], ["Si", "4a", 0.1155, 0.2092, 0.4235], ["P", "4a", 0.0187, 0.1281, 0.5025], ["P", "4a", 0.0227, 0.7118, 0.032], ["P", "4a", 0.029, 0.3754, 0.0022], ["P", "4a", 0.0867, 0.2162, 0.0339], ["P", "4a", 0.1836, 0.9977, 0.2979], ["P", "4a", 0.1853, 0.9978, 0.6957]], "relaxed_in": "r²SCAN", "before_relaxation": {"source": "a calculated one from the Materials Project", "space_group": "Pna2_1", "cell": {"a": 5.899, "b": 25.498, "c": 5.732}, "sites": [["Pr", "4a", 0.0245, 0.0985, 0], ["Pr", "4a", 0.0262, 0.4097, 0.4991], ["Si", "4a", 0.0562, 0.7062, 0.4189], ["Si", "4a", 0.1163, 0.2093, 0.4213], ["P", "4a", 0.0191, 0.1284, 0.5022], ["P", "4a", 0.0222, 0.7118, 0.0298], ["P", "4a", 0.0283, 0.3753, 0.0017], ["P", "4a", 0.0858, 0.2163, 0.0319], ["P", "4a", 0.1828, 0.9976, 0.2983], ["P", "4a", 0.1847, 0.9978, 0.6952]]}}, "values": {"formation_energy_eV_per_atom": -0.821, "energy_above_hull_meV_per_atom": 0, "band_gap_eV": 0.49, "gap_is_direct": false, "least_direct_gap_eV": 0.67, "density_g_per_cm3": 4.02, "volume_Å3_per_atom": 21.61, "magnetic_order_without_4f_moments": "none", "dimensions_of_bonding": 3, "is_polar": true, "nearest_neighbours_Å": {"Si–P": 2.19, "P–P": 2.26, "Pr–P": 2.95}, "neighbours": {"Pr1": "9 P at 2.95 to 3.25 Å", "Pr2": "9 P at 2.98 to 3.32 Å", "Si1 and Si2": "4 P at 2.19 to 2.26 Å [SiP₄, with angles of 100 to 134°]", "P1 and P3": "1 Si at 2.19 Å and 4 Pr at 2.95 to 3.15 Å", "P2 and P4": "3 Si at 2.23 to 2.26 Å and 1 Pr at 3.03 to 3.12 Å", "P5 and P6": "2 P at 2.26 to 2.28 Å (105° apart) and 4 Pr at 2.97 to 3.32 Å"}, "shortest_distances_of_other_pairs_Å": {"Si–Si": 3.46, "Pr–Si": 3.73}, "lowest_mixture_of_other_formulas": [{"formula": "PrSi2P6", "space_group": "Cmc2_1", "share_of_atoms": 0.6, "formation_energy_eV_per_atom": -0.534, "structure_is_from": "the Materials Project"}, {"formula": "PrP", "space_group": "Fm-3m", "share_of_atoms": 0.267, "formation_energy_eV_per_atom": -1.764, "structure_is_from": "the Materials Project"}, {"formula": "SiP", "space_group": "Cmc2_1", "share_of_atoms": 0.133, "formation_energy_eV_per_atom": -0.182, "structure_is_from": "the Materials Project"}], "energy_above_that_mixture_meV_per_atom": -6}, "notes_on_the_results": {"notes": ["With a gap as narrow as this crystal's, r²SCAN can put the wrong valley lowest, as it does in Ge.", "Through its 9 P, each Pr shares faces with 4 Pr, edges with 4 Pr and 2 Si, and corners with 4 Pr and 3 Si. Through its 4 P, each Si shares edges with 2 Pr, and corners with 3 Pr and 6 Si (Si–P–Si 101 to 113°).", "Another structure of this formula, one built by analogy with a form of CeSiP₃, in space group Pc, lies 13 meV per atom above the crystal.", "The relaxed crystal is itself among the listed phases, one from the Materials Project, and the Materials Project or the COD lists a sample in its space group.", "No moments survive from a start with parallel spins.", "The band gap is indirect, from a point near k = (0, 0, 0.17) to a point near k = (0.48, 0, 0). The least direct gap lies at a point near k = (0.46, 0, 0). Here k is in the reciprocal axes of the conventional cell.", "In r²SCAN, a gap as narrow as this crystal's is often half the real one, or less."]}, "run_times": {"relaxation_and_ground_state": ["The learned potential PET-OMat, first guess at the structure, which DFT may not use (40 atoms): 10 s on 4 vCPUs (AMD EPYC).", "Our DFT code, r²SCAN single point, 3 runs (40 atoms): from 26 s (50 k-points) to 44 s (96 k-points) on 16 vCPUs (AMD EPYC), summing to 1.8 min.", "Our DFT code, r²SCAN relaxation (40 atoms, 24 k-points, 6 steps): 47 s on 16 vCPUs (AMD EPYC).", "Our DFT code, r²SCAN single point with band energies, 3 runs (40 atoms, 30 k-points): from 36 s (bands at 12 k-points) to 70 s (bands at 42 k-points) on 16 vCPUs (AMD EPYC), summing to 2.8 min.", "Together these used 87 vCPU-minutes."]}}